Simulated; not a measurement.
{"formula": "Ca3Au8In", "space_group": "R3m", "property": "plasma frequency and Fermi velocity", "method": {"name": "r²SCAN", "program": "The DFT code and BoltzTraP2 26.3.1", "known_error": "In our tests on 28 metals, its plasma frequencies missed the measured ones by 13% in the median and were mostly too high, most of all in the magnets Fe and FeSn, at 1.7 and 2.6 times the measured."}, "notes": ["BoltzTraP2 interpolated the bands from 1794 irreducible k-points. The sums over the Fermi surface are at 300 K, without spin–orbit coupling. The plasma frequency is Drude's, unscreened. All electrons are taken to have one mean free path λ, which isn't calculated. Correlations that make electrons heavier are left out."], "structure": {"cell": {"a": 5.6, "c": 27.66}, "sites": [["Ca", "3a", 0, 0, 0], ["Ca", "3a", 0, 0, 0.1293], ["Ca", "3a", 0, 0, 0.5144], ["Au", "3a", 0, 0, 0.3184], ["Au", "3a", 0, 0, 0.8186], ["Au", "9b", 0.1655, 0.8345, 0.4032], ["Au", "9b", 0.168, 0.832, 0.9007], ["In", "3a", 0, 0, 0.6369]], "relaxed_in": "r²SCAN", "starting_structure": "a calculated one from the Alexandria database"}, "values": {"plasma_frequency_eV": 3.52, "rms_fermi_velocity_1e5_m_per_s": 4.86, "resistivity_times_mean_free_path_1e-16_ohm_m2": 21.0, "lowest_plasma_frequency_eV": 3.35, "highest_plasma_frequency_eV": 3.85, "resistivity_times_mean_free_path_along_best_axis_1e-16_ohm_m2": 17.8, "resistivity_times_mean_free_path_along_worst_axis_1e-16_ohm_m2": 23.1}, "ground_state": {"method": "r²SCAN", "program": "dft", "energy_above_hull_meV_per_atom": 93, "magnetic_order": "none"}, "notes_on_the_results": {"notes": ["The plasma frequency is 3.35 eV in the ab plane and 3.85 along c, with a root mean square of 3.52. On their own k-mesh, these sums have 0.42 states per eV and atom at the Fermi level.", "The resistivity times λ is 23.1 × 10⁻¹⁶ Ω m² in the ab plane and 17.8 along c, with a harmonic mean of 21.0."]}, "run_times": {"this_property": ["r²SCAN single point with band energies (12 atoms, 196 k-points, bands at 42 k-points): 75 s on 4 vCPUs (Intel Xeon).", "r²SCAN single point with band energies, 9 runs (12 atoms, 196 k-points): from 33 s (bands at 98 k-points) to 2.2 min (bands at 897 k-points) on 16 vCPUs (Intel Xeon), summing to 12 min.", "BoltzTraP2, band interpolation and Boltzmann transport, 5 runs (12 atoms, 7 bands): from 3 s (42 irreducible k-points) to 17 s (1,794 irreducible k-points) on 4 vCPUs (AMD EPYC), summing to 36 s.", "Together these used 3.5 vCPU-hours."]}}